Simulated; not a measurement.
{"subject": "A step of wet etching: the Si–O bond of Si(OSiH₃)₂(CH₃)–OSiH₃, attacked in water by H₃PO₄, with 3 further water molecules", "context": "The cluster is a free molecule that stands for one site of a low-k organosilicate, with no lattice to hold it. The etchant is met in hot phosphoric acid. Clusters and etchants are crossed systematically, so this needn't be a workable etch, and one step's rate isn't a film's etch rate.", "cluster_smiles": "C[Si:1](O[SiH3])(O[SiH3])[O:2][SiH3]", "etchant_smiles": "[OH:3]P(O)(O)=O", "numbered_atoms": "1 is the centre, 2 leaves it, and 3 or an atom like it attacks. Protons on N, O, S and halogens are free to move, so the names are of the starting forms.", "total_charge": 0, "method": {"search": "A learned potential (OrbMol-v2), with a correction for the solvent that we fitted to DFT, searched at random for the complexes, intermediates and saddles, with protons passing directly or by way of the other molecules. It kept only paths on which the named etchant breaks the named bond, though a water may bind the centre too, and which leave the cluster's other bonds whole. So an attack by another of the molecules, on another bond or on a capping group may be faster. Most of that search ran on a quicker network that we taught to copy the potential, which then refined the lowest. All structures are closed shells, so no path by way of radicals, or of the solid's own electrons and holes, was searched.", "structures_and_vibrations": "B3LYP-D4 in PySCF, in a C-PCM continuum of water with SMD's radii (but at least 2 Å for metals), then converged the lowest candidates, followed each saddle downhill to both its ends by relaxations in short steps, and gave the vibrations, by differences of its forces. Its basis is def2-SVP on H to F, and def2-TZVP on heavier atoms without the main groups' f functions, with diffuse functions on N, chalcogens and halogens. Every structure, vibration and energy here is from DFT or beyond. ", "energies": "Final energies are single points by PySCF, in the def2-TZVPD basis with density fitting, in SMD's continuum of water at 25 °C, with SMD18's radii for Br and I and at least 2 Å for each metal. Elements past Kr have def2's scalar-relativistic core potentials, and there is no other relativity, no spin–orbit coupling and no counterpoise correction. The second continuum is C-PCM, with 1.2 times the van der Waals radii (1.32 Å for H, and at least 2.4 Å for metals) and no surface tensions. The values in a vacuum are on the same structures. There most ions with two or more negative charges don't bind their last electrons, which only the basis holds in. CCSD(T) is a composite estimate of its basis limit in a vacuum, with ωB97M-V's solvation energy added: Hartree–Fock in quadruple zeta, MP2's correlation extrapolated from triple and quadruple zeta (both by PySCF), and Psi4's DLPNO-CCSD(T) less its local MP2 in triple zeta, with its normal cut-offs, but for a tight one on pairs and looser ones on triples. The bases are jun-cc-pV(n+d)Z for H, B to F and Al to Cl, cc-pwCVnZ for the d block, and aug-cc-pwCVnZ less its highest diffuse shell for the heavier p block, with core potentials from Cu on. The d block's outer cores and the heavier p block's d shells are correlated, and other cores are frozen. On 14 small reactions of ours, the local approximation was 0.014 eV (0.6% of their mean size) from canonical CCSD(T) on average, and at most 0.04 eV (3%), and bound every complex a little too weakly.", "charges_and_bond_orders": "Charges, Wiberg's bond orders (both in intrinsic atomic orbitals) and frontier levels are ωB97M-V's in SMD. Atoms are numbered by their lines in that point's own structure, and angles are in degrees.", "free_energies": "A free energy adds to each method's energy the zero-point and thermal terms of a rigid rotor and harmonic oscillator, with Grimme's free-rotor entropy for soft modes, at 1 mol/L. Each state is the lowest arrangement that was found for it, with no symmetry number or entropy of conformers, so values are for one bond. Changes of conformer and of hydrogen bonds, the moves of protons away from an intermediate's centre or within the reactants' and products' complexes, and a metal's uptake of water are all taken to be fast.", "barriers_and_rates": "The barrier is the largest rise in free energy along the path, from the separate reactants, their complex, or any intermediate that is reached before that rise's top. B3LYP-D4, with estimated thermal terms, judges which minima off the path are so reached. But where such a minimum seemed deep enough to raise the barrier, and its way in lay within about 30 kJ/mol of that top, ωB97M-V at 25 °C settles it for all methods. Every method's barrier is along the path that is lowest by ωB97M-V, which needn't be its own lowest. Rates are Eyring's, with no tunnelling or recrossing. The continuum is that of pure water at 25 °C at every temperature, which is a rough stand-in for a hot or concentrated bath, and its own entropy is counted in the energy. Bringing molecules together costs a gas's entropy here, so a barrier from the separate reactants probably grows too fast with temperature, by roughly 15 kJ/mol in 100 K, and these rates give no reliable activation energy."}, "known_errors": "These calculations missed their check against measurements, in every method. On 31 measured rates of molecules in water, ωB97M-V's barriers are 13 kJ/mol (17%) off on average, which is over a hundredfold in rate. It orders 49 of 53 clearly different pairs of molecules' rates rightly, but its differences are about as far off as the measured ones are large. Against 19 etch rates of Si, Ge and their compounds, each taken as one site's barrier, it's 27 kJ/mol (30%) off, and orders only 16 of 21 clear pairs rightly, so it doesn't predict selectivities. Its 22 activation energies are 30 kJ/mol (51%) too low on average. No molecule tested an oxidation, fluoride's attack on Si, or any bond of Si or Ge but Si–O, and nothing tested HfO₂, ZrO₂, a low-k film or any III–V compound but AlN. For Si–O bonds, ωB97M-V's barriers are 13 kJ/mol (19%) too high on average for four methylsiloxanes with H₃O⁺ and OH⁻, but 30 (30%) too low against six etch rates of silica. In our own tests, three new searches in place of the one, with an earlier and less thorough way of following them up, moved 102 barriers by 4 kJ/mol (6%) on average, 13 of them by over 10, and by at most 26. Converging and vibrating the structures again in a triple-zeta basis on every atom moved 21 smaller cases' barriers by 1.2 kJ/mol (1.4%) on average, and by at most 4. The forces leave out the grid's response. Adding it, on a finer grid, moved 34 structures' free energies by 0.3 kJ/mol on average (0.4% of a typical barrier), and by at most 3.", "separate_reactants": {"about": "The zero of every level is the cluster alone at 1 mol/L, and the etchant together with its waters at 1 mol/L, each in the continuum.", "cluster": {"centre": "Si2", "centre's_charge": 1.84, "centre's_neighbours": [{"atoms": "Si2–O7", "group": "O(Si), which leaves", "length_ang": 1.637, "bond_order": 0.72, "charge": -1.01, "hydrogen_bonds_accepted": 0}, {"atoms": "Si2–C1", "group": "CH₃", "length_ang": 1.834, "bond_order": 0.82, "charge": -0.93, "angle_from_the_leaving_atom": 111}, {"atoms": "Si2–O3", "group": "O(Si)", "length_ang": 1.637, "bond_order": 0.72, "charge": -1.01, "hydrogen_bonds_accepted": 0, "angle_from_the_leaving_atom": 108}, {"atoms": "Si2–O5", "group": "O(Si)", "length_ang": 1.637, "bond_order": 0.72, "charge": -1.01, "hydrogen_bonds_accepted": 0, "angle_from_the_leaving_atom": 108}], "highest_filled_eV": -10.901, "lowest_empty_eV": 0.839}, "etchant_with_its_waters": {"molecules": "H₃PO₄ + 3 H₂O", "highest_filled_eV": -11.023, "imaginary_modes_counted_as_real_per_cm": ["14i"]}}, "mechanism": "associative: the centre takes a new group, and the bond breaks afterwards", "lowest_path_found": [{"point": "the reactants' complex", "molecules": "Si₄CH₁₂O₃ + H₃PO₄ + 3 H₂O", "free_energy_at_25_C_kJ_per_mol": {"ωB97M-V": 28.7, "PBE0-D3(BJ)": 24.0, "r²SCAN-D4": 24.2, "LC-ωPBE-D3(BJ)": 26.6, "ωB97M-V in C-PCM": 29.9}, "energy_without_thermal_terms_by_ωB97M-V_kJ_per_mol": -38.9, "centre": "Si2", "centre's_charge": 1.83, "centre's_neighbours": [{"atoms": "Si2–O7", "group": "O(Si), which leaves", "length_ang": 1.623, "bond_order": 0.75, "charge": -1.0, "hydrogen_bonds_accepted": 0}, {"atoms": "Si2–C1", "group": "CH₃", "length_ang": 1.834, "bond_order": 0.82, "charge": -0.94, "angle_from_the_leaving_atom": 113}, {"atoms": "Si2–O3", "group": "O(Si)", "length_ang": 1.654, "bond_order": 0.69, "charge": -0.99, "hydrogen_bonds_accepted": 1, "angle_from_the_leaving_atom": 107}, {"atoms": "Si2–O5", "group": "O(Si)", "length_ang": 1.642, "bond_order": 0.71, "charge": -1.0, "hydrogen_bonds_accepted": 1, "angle_from_the_leaving_atom": 108}], "imaginary_modes_counted_as_real_per_cm": ["28i"]}, {"point": "saddle 1", "what": "Between the two ends of its descents, Si2–O13 forms.", "unstable_mode_per_cm": "48i", "that_mode_mostly_changes": ["Si2–O13"], "free_energy_at_25_C_kJ_per_mol": {"ωB97M-V": 79.5, "PBE0-D3(BJ)": 79.5, "r²SCAN-D4": 77.4, "LC-ωPBE-D3(BJ)": 78.5, "ωB97M-V in C-PCM": 76.5}, "energy_without_thermal_terms_by_ωB97M-V_kJ_per_mol": 1.9, "centre": "Si2", "centre's_charge": 1.76, "centre's_neighbours": [{"atoms": "Si2–O7", "group": "O(Si), which leaves", "length_ang": 1.719, "bond_order": 0.58, "charge": -1.02, "hydrogen_bonds_accepted": 0}, {"atoms": "Si2–C1", "group": "CH₃", "length_ang": 1.858, "bond_order": 0.81, "charge": -0.89, "angle_from_the_leaving_atom": 101}, {"atoms": "Si2–O3", "group": "O(Si)", "length_ang": 1.673, "bond_order": 0.69, "charge": -0.98, "hydrogen_bonds_accepted": 1, "angle_from_the_leaving_atom": 94}, {"atoms": "Si2–O5", "group": "O(Si)", "length_ang": 1.695, "bond_order": 0.65, "charge": -0.98, "hydrogen_bonds_accepted": 2, "angle_from_the_leaving_atom": 93}, {"atoms": "Si2–O13", "group": "O(P)", "length_ang": 2.087, "bond_order": 0.3, "charge": -0.98, "hydrogen_bonds_accepted": 0, "angle_from_the_leaving_atom": 176}]}, {"point": "intermediate 1", "what": "an adduct", "molecules": "Si₄CH₁₅PO₇ + 3 H₂O", "free_energy_at_25_C_kJ_per_mol": {"ωB97M-V": 78.6, "PBE0-D3(BJ)": 77.1, "r²SCAN-D4": 75.1, "LC-ωPBE-D3(BJ)": 75.9, "ωB97M-V in C-PCM": 75.5}, "energy_without_thermal_terms_by_ωB97M-V_kJ_per_mol": 1.3, "centre": "Si2", "centre's_charge": 1.75, "centre's_neighbours": [{"atoms": "Si2–O7", "group": "O(Si), which leaves", "length_ang": 1.744, "bond_order": 0.54, "charge": -1.02, "hydrogen_bonds_accepted": 0}, {"atoms": "Si2–C1", "group": "CH₃", "length_ang": 1.862, "bond_order": 0.81, "charge": -0.9, "angle_from_the_leaving_atom": 96}, {"atoms": "Si2–O3", "group": "O(Si)", "length_ang": 1.679, "bond_order": 0.68, "charge": -0.98, "hydrogen_bonds_accepted": 1, "angle_from_the_leaving_atom": 92}, {"atoms": "Si2–O5", "group": "O(Si)", "length_ang": 1.703, "bond_order": 0.64, "charge": -0.98, "hydrogen_bonds_accepted": 2, "angle_from_the_leaving_atom": 91}, {"atoms": "Si2–O13", "group": "O(P)", "length_ang": 1.97, "bond_order": 0.37, "charge": -0.97, "hydrogen_bonds_accepted": 0, "angle_from_the_leaving_atom": 176}]}, {"point": "saddle 2", "what": "Between the two ends of its descents, Si2–O7 breaks and H36 moves from O16 to O7.", "unstable_mode_per_cm": "170i", "that_mode_mostly_changes": ["O7–H36", "O16–H36"], "free_energy_at_25_C_kJ_per_mol": {"ωB97M-V": 88.0, "PBE0-D3(BJ)": 87.5, "r²SCAN-D4": 83.4, "LC-ωPBE-D3(BJ)": 83.6, "ωB97M-V in C-PCM": 93.5}, "energy_without_thermal_terms_by_ωB97M-V_kJ_per_mol": 18.1, "centre": "Si2", "centre's_charge": 1.76, "centre's_neighbours": [{"atoms": "Si2–O7", "group": "O(Si), which leaves", "length_ang": 1.841, "bond_order": 0.45, "charge": -0.94, "hydrogen_bonds_accepted": 1}, {"atoms": "Si2–C1", "group": "CH₃", "length_ang": 1.859, "bond_order": 0.81, "charge": -0.9, "angle_from_the_leaving_atom": 93}, {"atoms": "Si2–O3", "group": "O(Si)", "length_ang": 1.652, "bond_order": 0.7, "charge": -1.0, "hydrogen_bonds_accepted": 0, "angle_from_the_leaving_atom": 92}, {"atoms": "Si2–O5", "group": "O(Si)", "length_ang": 1.664, "bond_order": 0.68, "charge": -1.0, "hydrogen_bonds_accepted": 0, "angle_from_the_leaving_atom": 88}, {"atoms": "Si2–O13", "group": "O(P)", "length_ang": 1.918, "bond_order": 0.4, "charge": -0.97, "hydrogen_bonds_accepted": 0, "angle_from_the_leaving_atom": 174}], "other_changing_bonds": [{"atoms": "O7–H36", "length_ang": 1.313, "bond_order": 0.32}, {"atoms": "O16–H36", "length_ang": 1.121, "bond_order": 0.51}], "other_imaginary_modes_counted_as_real_per_cm": ["33i"]}, {"point": "the products' complex", "molecules": "Si₃CH₁₁PO₆ + SiH₄O + 3 H₂O", "free_energy_at_25_C_kJ_per_mol": {"ωB97M-V": 23.4, "PBE0-D3(BJ)": 17.3, "r²SCAN-D4": 16.6, "LC-ωPBE-D3(BJ)": 19.8, "ωB97M-V in C-PCM": 21.6}, "energy_without_thermal_terms_by_ωB97M-V_kJ_per_mol": -46.4, "centre": "Si2", "centre's_charge": 1.85, "centre's_neighbours": [{"atoms": "Si2–O7", "group": "OH(Si), which leaves", "length_ang": 4.112, "bond_order": 0, "charge": -0.9, "hydrogen_bonds_accepted": 1}, {"atoms": "Si2–C1", "group": "CH₃", "length_ang": 1.832, "bond_order": 0.83, "charge": -0.94}, {"atoms": "Si2–O3", "group": "O(Si)", "length_ang": 1.623, "bond_order": 0.75, "charge": -1.01, "hydrogen_bonds_accepted": 0}, {"atoms": "Si2–O5", "group": "O(Si)", "length_ang": 1.62, "bond_order": 0.74, "charge": -1.01, "hydrogen_bonds_accepted": 0}, {"atoms": "Si2–O13", "group": "O(P)", "length_ang": 1.67, "bond_order": 0.65, "charge": -0.97, "hydrogen_bonds_accepted": 0}]}], "barrier": {"at_25_C_kJ_per_mol": {"ωB97M-V": 88.0, "PBE0-D3(BJ)": 87.5, "r²SCAN-D4": 83.4, "LC-ωPBE-D3(BJ)": 83.6, "ωB97M-V in C-PCM": 93.5}, "range_over_the_methods_kJ_per_mol": 10.1, "that_range_as_percent_of_ωB97M-V's_barrier": 11, "by_ωB97M-V_it_runs": "from the separate reactants to saddle 2", "its_parts_by_ωB97M-V_kJ_per_mol": {"energy_in_a_vacuum": -29.6, "the_continuum": 47.7, "zero_point_energy": 4.6, "thermal_enthalpy": -4.4, "minus_T_times_entropy": 69.8}, "the_same_rise_by_the_structures'_B3LYP-D4_kJ_per_mol": 90.8}, "rates": [{"celsius": 25, "barrier_by_ωB97M-V_kJ_per_mol": 88.0, "log10_of_the_rate_per_second_with_1_mol_per_L_of_etchant": {"ωB97M-V": -2.6, "PBE0-D3(BJ)": -2.5, "r²SCAN-D4": -1.8, "LC-ωPBE-D3(BJ)": -1.9, "ωB97M-V in C-PCM": -3.6}, "log10_of_the_dilute_rate_constant_from_the_separate_reactants_by_ωB97M-V_L_per_mol_s": -2.6}, {"celsius": 80, "barrier_by_ωB97M-V_kJ_per_mol": 100.3, "log10_of_the_rate_per_second_with_1_mol_per_L_of_etchant": {"ωB97M-V": -2.0, "PBE0-D3(BJ)": -1.9, "r²SCAN-D4": -1.3, "LC-ωPBE-D3(BJ)": -1.3, "ωB97M-V in C-PCM": -2.8}}, {"celsius": 160, "barrier_by_ωB97M-V_kJ_per_mol": 118.1, "log10_of_the_rate_per_second_with_1_mol_per_L_of_etchant": {"ωB97M-V": -1.3, "PBE0-D3(BJ)": -1.2, "r²SCAN-D4": -0.7, "LC-ωPBE-D3(BJ)": -0.8, "ωB97M-V in C-PCM": -1.9}}], "another_path": {"mechanism": "direct: no adduct of the new group was found to lie on the path", "points": ["the reactants' complex", {"point": "saddle 3", "what": "Between the two ends of its descents, Si2–O13 forms, Si2–O7 breaks, H32 moves from O15 to O16, H33 moves from O12 to O14, H34 moves from O14 to O15 and H36 moves from O16 to O7.", "unstable_mode_per_cm": "87i", "that_mode_mostly_changes": ["Si2–O13"], "free_energy_at_25_C_kJ_per_mol": {"ωB97M-V": 94.3, "PBE0-D3(BJ)": 95.7, "r²SCAN-D4": 90.5, "LC-ωPBE-D3(BJ)": 92.5, "ωB97M-V in C-PCM": 103.3}, "energy_without_thermal_terms_by_ωB97M-V_kJ_per_mol": 22.5, "centre": "Si2", "centre's_charge": 1.77, "centre's_neighbours": [{"atoms": "Si2–O7", "group": "O(Si), which leaves", "length_ang": 1.762, "bond_order": 0.53, "charge": -0.98, "hydrogen_bonds_accepted": 1}, {"atoms": "Si2–C1", "group": "CH₃", "length_ang": 1.853, "bond_order": 0.81, "charge": -0.9, "angle_from_the_leaving_atom": 97}, {"atoms": "Si2–O3", "group": "O(Si)", "length_ang": 1.642, "bond_order": 0.71, "charge": -1.0, "hydrogen_bonds_accepted": 0, "angle_from_the_leaving_atom": 96}, {"atoms": "Si2–O5", "group": "O(Si)", "length_ang": 1.651, "bond_order": 0.71, "charge": -1.0, "hydrogen_bonds_accepted": 0, "angle_from_the_leaving_atom": 93}, {"atoms": "Si2–O13", "group": "O(P)", "length_ang": 2.152, "bond_order": 0.27, "charge": -1.0, "hydrogen_bonds_accepted": 0, "angle_from_the_leaving_atom": 175}], "other_changing_bonds": [{"atoms": "O7–H36", "length_ang": 1.502, "bond_order": 0.19}, {"atoms": "O15–H32", "length_ang": 1.372, "bond_order": 0.29}, {"atoms": "O16–H32", "length_ang": 1.091, "bond_order": 0.55}, {"atoms": "O16–H36", "length_ang": 1.038, "bond_order": 0.64}]}, "the products' complex"], "barrier_at_25_C_kJ_per_mol": {"ωB97M-V": 94.3, "PBE0-D3(BJ)": 95.7, "r²SCAN-D4": 90.5, "LC-ωPBE-D3(BJ)": 92.5, "ωB97M-V in C-PCM": 103.3}}, "net_reaction": {"about": "That bond's reaction with the neutral reagent, between separate molecules in the continuum with no explicit water, each at 1 mol/L but for water, which is pure. Against eight measured equilibria, ωB97M-V's net reactions are 28 kJ/mol (109%) too favourable for the four in which HF replaces a borate's OH, and 6 (47%) off on average for the rest.", "smiles": "C[Si](O[SiH3])(O[SiH3])O[SiH3] + O=P(O)(O)O >> C[Si](O[SiH3])(O[SiH3])OP(=O)(O)O + O[SiH3]", "free_energy_at_25_C_kJ_per_mol": {"ωB97M-V": 7.2, "PBE0-D3(BJ)": 9.1, "r²SCAN-D4": 9.4, "LC-ωPBE-D3(BJ)": 6.7, "CCSD(T)": 9.0, "ωB97M-V in C-PCM": 10.6}, "energy_without_thermal_terms_by_ωB97M-V_kJ_per_mol": -2.3}, "other_saddles_or_held_points": {"about": "These are the structures' own B3LYP-D4 energies, with no thermal terms, above the reactants' complex. None is on the paths above.", "list": [{"between": ["intermediate 1", "a side reaction's product"], "is_a_saddle": true, "energy_kJ_per_mol": 73.3, "changing_bonds_ang": ["Si–O 1.89", "O–H 1.20", "O–H 1.22"]}, {"between": ["the reactants' complex", "a side reaction's product"], "is_a_saddle": true, "energy_kJ_per_mol": 73.8, "changing_bonds_ang": ["Si–O 1.84", "Si–O 1.92", "O–H 1.26", "O–H 1.03", "O–H 1.16", "O–H 1.55"]}, {"between": ["the reactants' complex", "an adduct"], "is_a_saddle": true, "energy_kJ_per_mol": 74.4, "changing_bonds_ang": ["Si–O 1.94", "O–H 1.26", "O–H 1.03", "O–H 1.16", "O–H 1.53"]}]}, "starts_in_the_search": 10053, "series": ["Si(OSiH₃)₂R–OSiH₃, in which what changes is the group R on the centre", "Si–OSiH₃, with OSiH₃ or CH₃ on the centre, in which what changes is the number of CH₃ groups on the centre", "Si(OSiH₃)₂(CH₃)–OSiH₃ with each etchant"], "structures_ang": {"the separate cluster": ["C -0.436 2.514 -1.015", "Si -0.142 0.832 -0.345", "O -1.552 0.116 0.077", "Si -2.288 -0.923 1.121", "O 0.814 0.897 0.982", "Si 1.932 0.108 1.898", "O 0.594 -0.116 -1.459", "Si 0.783 -1.652 -2.021", "H 0.515 2.979 -1.320", "H -0.908 3.155 -0.255", "H -1.099 2.469 -1.893", "H -1.984 -0.538 2.520", "H -1.806 -2.304 0.877", "H -3.748 -0.852 0.884", "H 2.375 1.025 2.972", "H 1.325 -1.108 2.493", "H 3.090 -0.284 1.059", "H -0.543 -2.267 -2.273", "H 1.557 -1.586 -3.281", "H 1.519 -2.465 -1.022"], "the reactants' complex": ["C 0.044 3.336 1.798", "Si 0.002 1.731 0.912", "O 1.525 1.130 0.673", "Si 3.059 1.321 1.301", "O -0.796 0.582 1.771", "Si -2.315 -0.081 1.905", "O -0.705 1.829 -0.546", "Si -0.625 2.131 -2.162", "O 0.995 -3.150 -1.900", "P 0.857 -2.171 -0.792", "O 1.414 -0.770 -1.287", "O 1.667 -2.597 0.475", "O -0.599 -1.943 -0.266", "O 1.189 -1.301 2.652", "O -2.406 -1.661 -2.062", "O -0.905 -3.004 -3.878", "H -0.980 3.716 1.947", "H 0.518 3.226 2.786", "H 0.610 4.084 1.219", "H 3.690 2.504 0.673", "H 2.973 1.512 2.765", "H 3.816 0.097 0.968", "H -2.159 -1.436 2.473", "H -3.117 0.760 2.826", "H -2.973 -0.131 0.582", "H -1.367 1.068 -2.878", "H -1.251 3.445 -2.437", "H 0.789 2.146 -2.605", "H -2.509 -0.741 -2.352", "H 1.477 -0.073 -0.587", "H 1.475 -2.091 1.344", "H 0.485 -0.655 2.443", "H 0.815 -1.873 3.341", "H -1.965 -2.130 -2.819", "H -1.324 -1.778 -0.975", "H -0.179 -3.135 -3.220", "H -1.224 -3.895 -4.088"], "saddle 1": ["C -0.846 -0.576 -1.883", "Si -0.380 -0.643 -0.085", "O -1.536 -0.759 1.119", "Si -2.066 -2.153 1.864", "O 1.121 -0.053 0.435", "Si 2.305 -0.962 1.205", "O 0.105 -2.287 0.057", "Si 0.443 -3.657 -0.764", "O -1.404 3.330 1.426", "P -0.475 2.711 0.339", "O 0.981 2.571 0.940", "O -0.431 3.814 -0.748", "O -0.942 1.366 -0.130", "O 1.059 3.314 -2.730", "O 2.484 1.182 -1.881", "O -2.463 1.370 2.677", "H -1.881 -0.220 -1.989", "H -0.761 -1.553 -2.380", "H -0.201 0.142 -2.412", "H -1.019 -2.751 2.722", "H -3.200 -1.726 2.717", "H -2.552 -3.144 0.877", "H 1.756 -1.655 2.389", "H 3.309 0.039 1.635", "H 2.941 -1.919 0.275", "H 1.036 -4.634 0.181", "H -0.790 -4.242 -1.351", "H 1.409 -3.401 -1.864", "H -1.846 2.607 2.010", "H 1.249 1.616 0.889", "H 0.175 3.619 -1.573", "H 0.523 3.047 -3.494", "H 1.584 2.508 -2.477", "H 2.552 0.468 -2.533", "H 1.987 0.792 -1.138", "H -2.089 1.209 3.557", "H -2.135 0.629 2.114"], "intermediate 1": ["C -0.794 -0.616 -1.883", "Si -0.379 -0.549 -0.069", "O -1.539 -0.729 1.131", "Si -2.036 -2.157 1.831", "O 1.146 -0.005 0.460", "Si 2.309 -0.953 1.209", "O 0.120 -2.215 0.070", "Si 0.443 -3.566 -0.784", "O -1.401 3.302 1.466", "P -0.462 2.711 0.379", "O 0.999 2.598 0.964", "O -0.457 3.796 -0.723", "O -0.904 1.349 -0.085", "O 0.979 3.293 -2.732", "O 2.435 1.181 -1.907", "O -2.502 1.363 2.676", "H -1.202 0.315 -2.295", "H -1.518 -1.429 -2.058", "H 0.119 -0.875 -2.446", "H -0.987 -2.756 2.686", "H -3.184 -1.776 2.690", "H -2.502 -3.133 0.821", "H 1.757 -1.657 2.385", "H 3.331 0.024 1.658", "H 2.938 -1.900 0.265", "H 1.001 -4.585 0.140", "H -0.788 -4.115 -1.411", "H 1.434 -3.305 -1.861", "H -1.860 2.569 2.037", "H 1.286 1.646 0.908", "H 0.132 3.598 -1.566", "H 0.425 3.023 -3.481", "H 1.512 2.488 -2.487", "H 2.485 0.450 -2.543", "H 1.983 0.802 -1.129", "H -2.155 1.199 3.567", "H -2.167 0.616 2.121"], "saddle 2": ["C -1.241 -1.762 0.014", "Si 0.100 -0.550 0.449", "O 0.221 0.865 -0.395", "Si 1.307 1.951 -0.957", "O 1.150 -0.821 1.711", "Si 1.247 -0.451 3.310", "O 1.323 -1.378 -0.650", "Si 2.811 -1.951 -0.191", "O -0.631 2.845 1.840", "P -1.731 1.691 1.720", "O -2.584 1.748 3.070", "O -2.635 2.047 0.598", "O -1.037 0.335 1.716", "O -2.907 0.746 -1.769", "O -0.796 0.605 -3.427", "O 0.699 -1.398 -3.003", "H -2.243 -1.426 0.311", "H -1.031 -2.716 0.526", "H -1.238 -1.970 -1.066", "H 0.568 3.123 -1.479", "H 2.136 1.371 -2.042", "H 2.211 2.387 0.137", "H 0.159 -1.086 4.090", "H 2.550 -0.977 3.784", "H 1.221 1.017 3.532", "H 3.430 -2.481 -1.433", "H 2.708 -3.057 0.789", "H 3.683 -0.879 0.342", "H 0.103 2.652 2.450", "H -2.119 1.421 3.860", "H -1.183 0.601 -4.316", "H 0.197 -2.210 -3.185", "H -2.768 1.203 -0.902", "H -1.567 0.661 -2.796", "H -3.168 -0.157 -1.531", "H 0.989 -1.403 -1.920", "H 0.062 -0.596 -3.185"], "the products' complex": ["C -3.056 2.109 0.035", "Si -1.613 0.998 -0.155", "O -1.936 -0.515 0.336", "Si -1.636 -1.757 1.373", "O -1.041 0.951 -1.670", "Si -1.182 1.123 -3.297", "O 1.466 -1.316 -1.598", "Si 0.500 -2.509 -2.213", "O 1.335 -0.271 0.835", "P 1.143 1.203 1.005", "O 1.977 2.083 0.029", "O 1.530 1.760 2.402", "O -0.374 1.586 0.797", "O 1.839 -1.898 2.978", "O 1.001 0.260 4.384", "O 2.192 1.184 -2.351", "H -2.803 3.132 -0.285", "H -3.894 1.749 -0.583", "H -3.388 2.141 1.085", "H -1.179 -1.232 2.679", "H -0.615 -2.664 0.803", "H -2.904 -2.502 1.553", "H -0.401 0.058 -3.963", "H -0.666 2.452 -3.701", "H -2.608 1.008 -3.687", "H 0.736 -3.795 -1.508", "H 0.880 -2.648 -3.638", "H -0.939 -2.169 -2.109", "H 1.368 -1.006 -0.656", "H 2.073 1.738 -0.941", "H 1.273 1.177 3.220", "H 2.794 -2.042 3.056", "H 1.721 -1.376 2.148", "H 1.290 -0.612 4.002", "H 0.046 0.172 4.532", "H 1.962 0.228 -2.235", "H 3.110 1.197 -2.663"], "saddle 3": ["C -1.224 -1.824 0.140", "Si 0.201 -0.679 0.442", "O 0.239 0.745 -0.375", "Si 1.252 1.896 -0.945", "O 1.166 -0.832 1.774", "Si 1.167 -0.423 3.368", "O 1.360 -1.510 -0.591", "Si 2.836 -2.126 -0.163", "O -0.534 2.774 1.807", "P -1.729 1.704 1.717", "O -2.613 1.958 3.036", "O -2.627 1.992 0.560", "O -1.072 0.355 1.836", "O -2.863 0.622 -1.742", "O -0.795 0.477 -3.385", "O 0.662 -1.476 -3.033", "H -2.198 -1.400 0.411", "H -1.067 -2.740 0.735", "H -1.242 -2.124 -0.918", "H 0.444 3.045 -1.411", "H 2.057 1.374 -2.078", "H 2.185 2.344 0.119", "H 0.040 -1.039 4.106", "H 2.433 -0.976 3.915", "H 1.177 1.042 3.577", "H 3.410 -2.705 -1.403", "H 2.713 -3.199 0.851", "H 3.752 -1.072 0.334", "H -0.811 3.691 1.644", "H -2.144 1.770 3.867", "H -1.192 0.454 -4.270", "H 0.012 -0.614 -3.191", "H -2.730 1.108 -0.885", "H -1.563 0.525 -2.737", "H -3.127 -0.273 -1.481", "H 0.973 -1.500 -2.043", "H 1.455 -1.363 -3.587"]}, "run_times": ["search by a learned potential (OrbMol-v2) plus a model of solvation (37 atoms): 1,328 s on 32 vCPUs (AMD EPYC).", "convergence of saddles, with the descents to their ends, by B3LYP-D4 in C-PCM water, in PySCF, 7 runs (37 atoms): 1,223 to 3,065 s each on 16 vCPUs (AMD EPYC).", "relaxation of the lowest candidates by B3LYP-D4 in C-PCM water, in PySCF, 4 runs (37 atoms): 514 to 1,268 s each on 16 vCPUs (AMD EPYC, Intel Xeon).", "vibrations by B3LYP-D4 in C-PCM water, in PySCF, 14 runs (37 atoms): 806 to 1,155 s each on 32 vCPUs (AMD EPYC, Intel Xeon).", "def2-TZVPD single points in PySCF, in four functionals in SMD water, and in ωB97M-V also in C-PCM and a vacuum, 7 runs (37 atoms): 1,207 to 1,460 s each on 8 vCPUs (AMD EPYC).", "search by a learned potential (OrbMol-v2) plus a model of solvation, 4 runs (17 to 22 atoms): 300 to 474 s each on 16 vCPUs (AMD EPYC, Intel Xeon).", "relaxation of the lowest candidates by B3LYP-D4 in C-PCM water, in PySCF, 2 runs (20 to 22 atoms): 205 to 529 s each on 8 vCPUs (AMD EPYC).", "vibrations by B3LYP-D4 in C-PCM water, in PySCF, 4 runs (17 to 22 atoms): 212 to 567 s each on 16 vCPUs (AMD EPYC, Intel Xeon).", "relaxation of the lowest candidates by B3LYP-D4 in C-PCM water, in PySCF, 4 runs (6 to 17 atoms): 17 to 276 s each on 4 vCPUs (AMD EPYC, Intel Xeon).", "def2-TZVPD single points in PySCF, in four functionals in SMD water, and in ωB97M-V also in C-PCM and a vacuum, 6 runs (6 to 22 atoms): 39 to 612 s each on 4 vCPUs (AMD EPYC, Intel Xeon).", "search by a learned potential (OrbMol-v2) plus a model of solvation, 2 runs (6 to 8 atoms): 18 to 161 s each on 4 vCPUs (AMD EPYC).", "vibrations by B3LYP-D4 in C-PCM water, in PySCF, 2 runs (6 to 8 atoms): 21 to 79 s each on 4 vCPUs (AMD EPYC)."]}